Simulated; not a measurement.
{"what": "The passage of one Na atom through monolayer 1H-WSe₂ with no defect, at 4% biaxial tension.", "series": ["Metals through monolayer 1H-WSe₂ with no defect, at 4% biaxial tension (the metal changes)", "Na through monolayer 1H-WSe₂ with no defect, under biaxial tension (the strain changes)"], "method": "Plane-wave PAW DFT in our DFT code, with a smooth cutoff about 450 eV, Gaussian smearing of 0.01 eV, a dipole correction and a search for lower electronic states at each minimum and top. Structures, and every value that names no other method, are from r²SCAN+rVV10 on Γ alone, at its own lattice constant. The values of HSE06+rVV10, rev-vdW-DF2, RPBE are single points at those structures, and not their own minima or saddles. HSE06's rVV10 has our DFT code's own fitted damping. RPBE has no dispersion. Each value under energies includes the change that r²SCAN+rVV10 gave on a Γ-centred 3×3 k-mesh. The periodic cell is neutral, with one guest, and the sheet free-standing, with no substrate, metal film or field. Energies are static, with no zero-point or thermal terms, and with collinear spin and no spin–orbit coupling.", "search": "The learned potential PET-MAD-S 1.6 proposed the structures: it dropped the atom on up to ten spots of each face (or of one, where they're alike) and put it at 16 random places in the sheet, all within 2.6 Å of the cell's middle, and relaxed 9 ways through, of which 1 had its minima relaxed in DFT. The minima and tops given here were then relaxed in r²SCAN+rVV10, with every atom free and the cell fixed, the tops by a climbing elastic band. The atom was also dropped on any of the usual sites that those lacked in r²SCAN+rVV10 itself. The path is the lowest over all those hops, which may be joined through copies by symmetry. Hops that looked far lower than the highest weren't climbed. No path was tried on which the atom stays behind in place of one of the sheet's, so a lower route may exist. The landings and the path were chosen on the coarser k-mesh. In choosing the deepest minimum, one more within 0.15 eV of the lowest was also compared on the finer one.", "lab_check": "The barriers are unchecked, as we found no measured one for a metal's passage through a known opening. Against related measurements, mostly on supported sheets or bulk crystals, r²SCAN+rVV10 missed two of our marks. Taking a top under the free atom's energy plus 0.3 eV as passable, it gave 4 of 5 reported outcomes (3 of them inferred with DFT's help), but not the only one that was blocked, Au at bilayer silica. For K on graphene it gave a binding 46% (0.46 eV) stronger, and a height just over 7% lower, than those on graphite, against marks of 25% and 7%. It met our marks on 6 bond lengths in graphene's holes (1.2% off on average; 4 are EXAFS fits of N-doped carbon powders) and on adatoms' sites and magnetism (5 of 6 right, but not Co's site).", "known_errors": "The search can miss a lower path or minimum. A second one, with other random starts and twice the effort, moved 5 of 58 random cases' barriers by over 0.1 eV: one down by 0.4 eV (53%), and four up by 8 to 14%. Another learned potential led DFT to a barrier over 0.1 eV lower in 2 of 27 (by 4 to 5%), and to such a deeper minimum in 1 of 28 (by 7% of its binding). Cells about twice as large moved 10 barriers by 0.05 eV on average (1.5% of their mean, but 45% of the smallest), and their binding energies by up to 7%, though the cases that depend most on the k-mesh weren't among them. In 4 cases VASP, on the same structures, differed by up to 0.02 eV in the barrier (at most 8%) and up to 0.13 eV in the binding energy (29% of that one).", "definitions": "A minimum counts if the guest has pulled none of the sheet's atoms from its place, or else only where no other was found. A landing is the lowest such one that an atom dropped from that side relaxed into, which can lie within the sheet, or at which the proposed paths stopped at over 2.2 Å from the middle on that side, if the way from there has the same top. A barrier is the path's top over that landing, so it leaves out the energy to get away again afterwards. The binding energy is the free atom's and the empty sheet's, less that of the deepest minimum that counts, which needn't lie on the path. A height is over the sheet's middle plane, as that lies about the atom. The solid metal is bcc Na.", "empty_sheet": {"cell": "W27Se54", "unstrained_lattice_constant_A": 3.299, "faces_are_alike": true, "widest_straight_channel_radius_to_the_nuclei_A": 1.98, "cell_moment_muB": {"r²SCAN+rVV10": 0.0, "HSE06+rVV10": 0.0, "rev-vdW-DF2": 0.0, "RPBE": 0.0}, "highest_filled_and_lowest_empty_level_from_the_upper_vacuum_eV": {"r²SCAN+rVV10": [-5.41, -4.29], "HSE06+rVV10": [-5.66, -4.18]}}, "free_atom_moment_muB": {"r²SCAN+rVV10": 1.0, "HSE06+rVV10": 1.0, "rev-vdW-DF2": 1.0, "RPBE": 1.0}, "energies": {"barrier_from_above_eV": {"r²SCAN+rVV10": 4.0, "HSE06+rVV10": 3.77, "rev-vdW-DF2": 4.07, "RPBE": 4.2}, "binding_energy_eV": {"r²SCAN+rVV10": 1.42, "HSE06+rVV10": 1.39, "rev-vdW-DF2": 1.08, "RPBE": 0.74}, "top_over_the_free_atom_eV": {"r²SCAN+rVV10": 2.59, "HSE06+rVV10": 2.39, "rev-vdW-DF2": 2.99, "RPBE": 3.46}, "deepest_minimum_over_the_solid_metal_eV": {"r²SCAN+rVV10": -0.28}, "top_over_the_solid_metal_eV": {"r²SCAN+rVV10": 3.72}}, "agreement": {"barrier_from_above": "The 4 functionals span 0.43 eV (11% of r²SCAN+rVV10's value), and agree on the sign.", "binding_energy": "The 4 functionals span 0.68 eV (48% of r²SCAN+rVV10's value), and agree on the sign.", "top_over_the_free_atom": "The 4 functionals span 1.07 eV (41% of r²SCAN+rVV10's value), and agree on the sign."}, "rates": {"about": "log₁₀ of the passages a second of an atom at the upper landing, by Arrhenius's law with an assumed, and not calculated, attempt frequency of 10¹³ per second. It leaves out getting away on the far side, and the atom's leaving by easier ways.", "at_100_C": {"r²SCAN+rVV10": -41.0, "HSE06+rVV10": -37.9, "rev-vdW-DF2": -42.0, "RPBE": -43.7, "spread_in_decades": 5.8}, "at_400_C": {"r²SCAN+rVV10": -16.9, "HSE06+rVV10": -15.2, "rev-vdW-DF2": -17.5, "RPBE": -18.4, "spread_in_decades": 3.2}}, "landing_from_above": {"height_A": 3.65, "nearest_neighbours_A": {"Se": [2.87, 2.87, 2.87]}, "guest_hirshfeld_moment_muB": 0.0, "guest_bader_charge_e": 0.9, "largest_move_of_a_sheet_atom_A": 0.03, "cell_moment_muB": {"r²SCAN+rVV10": 1.0, "HSE06+rVV10": 1.0, "rev-vdW-DF2": 1.0, "RPBE": 1.0}, "about_the_moments": "On the finer k-mesh r²SCAN+rVV10 gives the cell 0.56 μB, so these moments, and the splitting of any levels, come partly from the coarser one.", "highest_filled_and_lowest_empty_level_from_the_upper_vacuum_eV": {"r²SCAN+rVV10": [-3.72, -3.63], "HSE06+rVV10": [-3.82, -3.55]}}, "top_of_the_path": {"height_A": 0.06, "nearest_neighbours_A": {"W": [2.52, 3.04, 3.18, 3.48], "Se": [2.52, 2.54, 3.0]}, "guest_hirshfeld_moment_muB": 0.0, "guest_bader_charge_e": 0.79, "sheet_bonds_opened": ["Se–W from 2.56 to 4.72 Å", "Se–W from 2.56 to 4.66 Å"], "sheet_bonds_made": ["Se–W from 4.28 to 2.63 Å", "Se–W from 4.28 to 2.63 Å"], "largest_move_of_a_sheet_atom_A": 1.82, "cell_moment_muB": {"r²SCAN+rVV10": 1.0, "HSE06+rVV10": 1.0, "rev-vdW-DF2": 1.0, "RPBE": 1.0}, "highest_filled_and_lowest_empty_level_from_the_upper_vacuum_eV": {"r²SCAN+rVV10": [-5.03, -4.72], "HSE06+rVV10": [-5.28, -4.6]}, "energy_of_bending_the_sheet_alone_eV": 4.2}, "path": {"about": "From above to below, in r²SCAN+rVV10, without the finer mesh. Energies count from the landing from above, and the images' include the smearing's entropy.", "steps": [{"minimum_eV": 0.0, "height_A": 3.65, "nearest_neighbours_A": {"Se": [2.87, 2.87, 2.87]}}, {"hop": "not climbed, as it looked far lower than the highest"}, {"minimum_eV": 0.04, "height_A": 3.68, "nearest_neighbours_A": {"Se": [2.88, 2.88, 2.88]}}, {"hop": "climbed", "top_eV": 4.08, "images_height_A": [3.68, 3.68, 3.44, 1.53, 0.06, -1.61, -3.44, -3.57, -3.68], "images_eV": [0.04, 0.02, 2.63, 3.83, 4.08, 3.8, 2.63, 0.07, 0.04], "images_cell_moment_muB": [1.0, 1.0, 1.0, 1.0, 1.0, 1.0, 1.0, 1.0, 1.0]}, {"minimum_eV": 0.04, "height_A": -3.68, "nearest_neighbours_A": {"Se": [2.88, 2.88, 2.88]}}, {"hop": "not climbed, as it looked far lower than the highest"}, {"minimum_eV": 0.0, "height_A": -3.65, "nearest_neighbours_A": {"Se": [2.87, 2.87, 2.87]}}]}, "structures": {"about": "Cartesian positions in Å, from r²SCAN+rVV10, of the guest and of 24 of the sheet's atoms about its way.", "cell": [[15.44, 8.914, 0.0], [-15.44, 8.914, 0.0], [0.0, 0.0, 17.0]], "empty": ["W 3.43 1.98 0.00", "W 0.00 1.98 0.00", "Se 1.72 0.99 1.62", "Se 1.72 0.99 -1.62", "Se 0.00 3.96 1.62", "Se 0.00 3.96 -1.62", "W -3.43 -3.96 0.00", "Se -1.72 -4.95 1.62", "Se -1.72 -4.95 -1.62", "W 0.00 -3.96 0.00", "Se 1.72 -4.95 1.62", "Se 1.72 -4.95 -1.62", "W -1.72 -0.99 0.00", "Se 0.00 -1.98 1.62", "Se 0.00 -1.98 -1.62", "W 1.72 -0.99 0.00", "Se 3.43 -1.98 1.62", "Se 3.43 -1.98 -1.62", "W -5.15 -0.99 0.00", "Se -3.43 -1.98 1.62", "Se -3.43 -1.98 -1.62", "W -3.43 1.98 0.00", "Se -1.72 0.99 1.62", "Se -1.72 0.99 -1.62"], "landing_from_above": ["Na -1.72 -0.99 3.65", "W 3.44 1.99 0.00", "W 0.02 1.99 0.00", "Se 1.73 1.00 1.62", "Se 1.73 1.00 -1.62", "Se 0.01 3.97 1.62", "Se 0.01 3.96 -1.62", "W -3.43 -3.99 0.00", "Se -1.72 -4.97 1.62", "Se -1.72 -4.96 -1.62", "W 0.00 -3.98 0.00", "Se 1.72 -4.96 1.62", "Se 1.71 -4.96 -1.62", "W -1.72 -0.99 0.01", "Se 0.03 -2.00 1.61", "Se 0.01 -1.98 -1.60", "W 1.74 -0.98 0.00", "Se 3.45 -1.98 1.62", "Se 3.44 -1.98 -1.62", "W -5.17 -0.98 0.00", "Se -3.46 -2.00 1.61", "Se -3.44 -1.98 -1.60", "W -3.45 1.99 0.00", "Se -1.72 1.02 1.61", "Se -1.72 1.00 -1.60"], "top_of_the_path": ["Na -1.05 -1.22 0.06", "W 3.41 1.93 0.00", "W 0.01 2.09 0.00", "Se 1.69 0.92 1.60", "Se 1.69 0.91 -1.58", "Se -0.01 4.04 1.63", "Se -0.01 4.04 -1.63", "W -3.53 -4.03 0.00", "Se -1.66 -4.89 1.59", "Se -1.66 -4.89 -1.58", "W 0.27 -4.11 0.01", "Se 1.92 -5.11 1.64", "Se 1.91 -5.10 -1.64", "W -3.30 -0.08 0.00", "Se 0.50 -2.28 1.75", "Se 0.46 -2.26 -1.69", "W 1.99 -1.13 0.01", "Se 3.67 -2.08 1.65", "Se 3.65 -2.08 -1.64", "W -5.57 -1.23 0.00", "Se -3.65 -2.01 1.62", "Se -3.65 -2.01 -1.62", "W -3.44 2.47 0.00", "Se -1.82 1.22 1.63", "Se -1.82 1.22 -1.63"]}, "run_times": ["relaxation with r²SCAN+rVV10 in our DFT code (3 atoms): 8 s on 8 vCPUs (AMD EPYC).", "starting structures, relaxed by the learned potential PET-MAD-S 1.6 (81 atoms): 47 s on 4 vCPUs (AMD EPYC).", "r²SCAN+rVV10 relaxations in our DFT code, with searches for lower electronic states, 6 runs (81 to 82 atoms): 143 to 974 s each on 16 vCPUs (AMD EPYC).", "a search for resting places and paths, by the learned potential PET-MAD-S 1.6 (82 atoms): 764 s on 8 vCPUs (Intel Xeon).", "r²SCAN+rVV10 climbing elastic band in our DFT code, with a search for lower electronic states at its top (82 atoms): 3,524 s on 16 vCPUs (AMD EPYC).", "single points in our DFT code, with searches for lower electronic states, by r²SCAN+rVV10, rev-vdW-DF2, RPBE, 5 runs (1 to 82 atoms): 30 to 4,413 s each on 16 vCPUs (AMD EPYC, AMD EPYC 9755, Intel Xeon).", "HSE06+rVV10 single point in our DFT code, started from r²SCAN+rVV10's, with searches for lower electronic states, 2 runs (82 atoms): 84 to 90 s each on one H100.", "single points in our DFT code, with searches for lower electronic states, by r²SCAN+rVV10 (81 atoms): 250 s on 16 vCPUs (AMD EPYC).", "HSE06+rVV10 single point in our DFT code, started from r²SCAN+rVV10's, with searches for lower electronic states, 2 runs (1 to 81 atoms): 17 to 45 s each on one H200.", "r²SCAN+rVV10 relaxation of the solid metal in our DFT code (1 atoms): 9 s on 8 vCPUs (AMD EPYC)."]}